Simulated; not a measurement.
{"formula": "Mg3Zr5", "space_group": "Cmmm", "property": "electric field gradients and quadrupole couplings", "method": {"name": "r²SCAN", "program": "dft", "known_error": "In our tests on 74 crystals, none a known magnet or with a U, 83 quadrupole couplings lay typically 10% from the measured ones, but small ones can be far off, and in four salts with nearly degenerate d orbitals Fe's Mössbauer splittings were mostly 1.6 to 3 times too large."}, "notes": ["The gradients are for atoms at rest. Vzz is the tensor's principal value of largest size. A coupling is the size of eQVzz/h, for the isotope's tabulated quadrupole moment Q (Stone, IAEA, INDC(NDS)-0833, 2021). A site's number counts its element's sites in the structure's order.", "The gradients are those of the magnetic state, whose order, uneven filling of the orbitals or slight distortion can give a site a gradient or an asymmetry that the structure's symmetry forbids. Where it makes a site's atoms differ, the largest is given. An NQR line leaves out the hyperfine field of that order, which would split it."], "caution": "Some of these results are doubtful; see the notes after them.", "structure": {"cell": {"a": 8.314, "b": 9.606, "c": 4.486}, "sites": [["Mg", "2a", 0, 0, 0], ["Mg", "4h", 0.2265, 0, 0.5], ["Zr", "2b", 0.5, 0, 0], ["Zr", "4e", 0.25, 0.25, 0], ["Zr", "4j", 0, 0.2823, 0.5]], "relaxed_in": "r²SCAN", "starting_structure": "a calculated one from the Alexandria database"}, "values": {"sites": {"Mg1": {"Vzz_1e21_V_per_m2": -1.26, "asymmetry": 0.18, "Vzz_axis": "along b", "isotope": "25Mg", "quadrupole_coupling_size_MHz": 6.08, "highest_NQR_line_MHz": 1.81}, "Mg2": {"Vzz_1e21_V_per_m2": -0.7, "asymmetry": 0.06, "Vzz_axis": "along b", "isotope": "25Mg", "quadrupole_coupling_size_MHz": 3.35, "highest_NQR_line_MHz": 1.0}, "Zr1": {"Vzz_1e21_V_per_m2": 2.57, "asymmetry": 0.73, "isotope": "91Zr", "quadrupole_coupling_size_MHz": 11.0, "highest_NQR_line_MHz": 3.03}, "Zr2": {"Vzz_1e21_V_per_m2": -2.35, "asymmetry": 0.54, "isotope": "91Zr", "quadrupole_coupling_size_MHz": 9.99, "highest_NQR_line_MHz": 2.85}, "Zr3": {"Vzz_1e21_V_per_m2": 4.14, "asymmetry": 0.26, "isotope": "91Zr", "quadrupole_coupling_size_MHz": 17.6, "highest_NQR_line_MHz": 5.22}}}, "ground_state": {"method": "r²SCAN", "program": "dft", "energy_above_hull_meV_per_atom": 88, "magnetic_order": "antiferromagnetic"}, "notes_on_the_results": {"notes": ["At Zr1, Zr2 and Zr3, a coarser mesh of k-points may change the gradient by up to a quarter, or by 0.04 × 10²¹ V/m² where it is small.", "The remaining notes are on the crystal's structure and ground state.", "Another structure of this formula, one from Alexandria in space group Pmm2, lies 34 meV per atom below the crystal.", "DFT often gives a metal weak moments that the real one lacks, so this one's may not be real."]}, "run_times": {"this_property": ["r²SCAN single point with electric field gradients, 2 runs (16 atoms, spin-polarised): 50 s (256 k-points) and 82 s (8×8×8 k-mesh) on 16 vCPUs (Intel Xeon)."]}}